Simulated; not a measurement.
{"formula": "Sr2Bi2O5", "space_group": "P2_1/m", "property": "point defect", "of": {"defect": "Sr on Bi's site", "site": ["Bi", "2e", 0.617, 0.25, 0.0364]}, "method": {"name": "HSE06 supercell at one k-point, with the atoms held where r²SCAN left them after a search in PBEsol, and corrected for its size", "program": "VASP 6.6.1, with our DFT code for the band gap and the permittivities, and pydefect 0.10.1 for the correction"}, "notes": ["This Sr has no valence electron left to give once the defect's charge is −1, so at +1 the further holes are on the host's atoms. Only the nearest neighbours are listed, so longer bonds may be left out.", "In such a compound of Bi, HSE06's gap may be too wide as well as too narrow, and the levels' depths err with it."], "caution": "Some of these results are doubtful; see the notes after them.", "values": {"host_band_gap_eV": 3.21, "stable_charges": [2, 1, -1], "transition_levels": [{"charges": "+2/+1", "above_valence_band_eV": 0.51, "below_conduction_band_eV": 2.71}, {"charges": "+1/-1", "above_valence_band_eV": 1.16, "below_conduction_band_eV": 2.05}]}, "structure": {"cell": {"a": 7.433, "b": 6.186, "c": 7.666, "beta": 104.49}, "sites": [["Sr", "2e", 0.1058, 0.25, 0.1495], ["Sr", "2e", 0.1325, 0.25, 0.6579], ["Bi", "2e", 0.617, 0.25, 0.0364], ["Bi", "2e", 0.6333, 0.25, 0.5256], ["O", "2e", 0.5162, 0.25, 0.7518], ["O", "4f", 0.1719, 0.5106, 0.4091], ["O", "4f", 0.1865, 0.5106, 0.9276]], "relaxed_in": "r²SCAN", "starting_structure": "a calculated one from the Materials Project"}, "ground_state": {"method": "r²SCAN", "program": "our DFT code", "energy_above_hull_meV_per_atom": 0, "magnetic_order": "none"}, "notes_on_the_results": {"notes": ["Charges from +3 to −1 were calculated, in a supercell of 54 atoms whose images lie 9.7 Å apart. There, at one mean-value k-point, away from Γ, VASP relaxed 19 defect structures with PBEsol, and then, with r²SCAN, the best at each charge that the defect held. A relaxation stops, often at its first step in the second functional, once it is predicted to gain under 4 meV more in the first or 8 meV in the second, and that gain is counted. One that runs out of steps may have up to 50 meV left. The size correction (after Kumagai and Oba) uses a static permittivity of 8.6 to 10.5 by axis. Of two sites it is on the one that is lowest at a charge of −1, by 0.21 eV in PBEsol. Its other charges were started only there, and on another site its levels may differ.", "VASP then ran HSE06 on four of the defect's structures and on the perfect cell, with the atoms held. Those are the states that were stable in r²SCAN or might become so, and the hybrid hasn't tested any other charge. The valence-band top is the perfect cell's highest level, moved by r²SCAN's step from its k-point to the true top, and the gap of 3.2 eV is HSE06's by our DFT code. These values leave out spin–orbit coupling, which narrows the ground state's gap by 0.06 eV.", "As the Fermi level rises through the gap, the defect's charge goes from +2 to +1, then −1. (+2/+1) lies 0.51 eV above the valence-band top and 2.71 eV below the conduction-band bottom. (+1/−1) lies 1.16 eV above the valence-band top and 2.05 eV below the conduction-band bottom. It takes more than one electron at once (negative U), and there the charge 0 lies 0.22 eV higher.", "Counting from the valence-band top, the study from r²SCAN's energies, in the same gap, has (+2/+1) at 0.42 eV; (+1/0) at 0.98 eV; (0/−1) at 1.00 eV.", "At a charge of −1, it has 3 O at 2.31 to 2.34 Å, where Bi had 3 O at 2.05 to 2.12 Å, and lies 0.3 Å off the site. At a charge of +1, it has 5 O at 2.30 to 2.69 Å, where Bi had 3 O at 2.05 to 2.12 Å, and lies 0.8 Å off the site, and 2 O atoms have moved 1.0 to 1.1 Å off their sites, and two O have formed a bond of 1.52 Å. At a charge of +2, with one unpaired electron and 96% of the atoms' spin on two O, it has 5 O at 2.29 to 2.58 Å, where Bi had 3 O at 2.05 to 2.12 Å, and lies 1.0 Å off the site, and 2 O atoms have moved 0.9 to 1.0 Å off their sites, and two O have formed a bond of 1.38 Å.", "At a charge of +2, HSE06 leaves a force of 2.0 eV/Å, net of any in the perfect cell, on an atom, so that state might gain up to some tenths of an eV by relaxing.", "The remaining notes are on the crystal's structure and ground state.", "Without spin–orbit coupling, a wide gap in r²SCAN of an oxide of Bi is typically within about 10% of the measured edge of absorption."], "on_the_method": {"known_error": "This sort of defect wasn't checked systematically, but donors' levels deeper than 0.1 eV were 0.3 eV from measured ones on average, and anion vacancies' 0.5 eV."}}, "run_times": {"this_property": ["Our DFT code, r²SCAN single point (18 atoms, 24 k-points): 19 s on 4 vCPUs (Intel Xeon Platinum 8259CL).", "Our DFT code, HSE06 single point with band energies (18 atoms, 24 k-points, bands at 3 k-points): 1.8 min on 16 vCPUs (AMD EPYC).", "Our DFT code, r²SCAN single point with band energies (18 atoms, 75 k-points, bands at 4 k-points): 19 s on 4 vCPUs (AMD EPYC).", "Our DFT code, r²SCAN DFPT Γ-point phonons, permittivity and Born charges with their ground state (18 atoms, 48 k-points, further k-points of its own for the field's response): 92 s on 16 vCPUs (AMD EPYC).", "pydefect, finite-size charge corrections, 23 runs: 2 to 3 s each on 4 vCPUs, summing to 51 s.", "Its runs, timed or not, include those on the perfect crystal, and the semilocal search for the defect's structures."]}}